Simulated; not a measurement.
{"formula": "MnFeZn2", "space_group": "I4/mmm", "property": "orbital make-up of the electronic states", "method": {"name": "r²SCAN, with Löwdin's projections of the states", "program": "our DFT code", "known_error": "In our tests on 61 crystals, our DFT code and VASP agreed within 0.05 eV on a centre and 1 point on a share nine times in ten, but another choice of orbitals often changes a share by 10 to 60% of itself, and typically moves a centre by 0.1 eV, or by 0.3 for an early metal's d and 0.7 for a metal's p."}, "notes": ["Our DFT code projects the states on free atoms' orbitals, made orthogonal by Löwdin's method, and our own script averages over energy, so counts and shares are approximate.", "A shell's centre is the mean energy of the middle 80% of its filled states, over all its element's atoms, and its marks are the means around their 10% and 90% points. Its count includes its share of the bonds, so a formally empty shell has one too.", "In our tests against measurement (in arXiv:1505.05245 and arXiv:2007.11150), r²SCAN put the d states of Zn and Cd 1.6 to 3.2 eV too high.", "Energies are from the Fermi level, and states are counted down to −12 eV, or −17 for Zn 3d. A shell may have gaps between its marks, so its centre is a mean and needn't be a level. Weight in a distant band can pull a mark far out, and the centre too.", "Densities of states are of both spins, and are converged to about 5%, except beside narrow peaks and in dips. Those at the Fermi level are averaged over about 0.1 eV, so beside a steep edge they take in its tail.", "The rest of the states lies in shells that aren't named, such as most elements' outer s, or in no orbital, as between the atoms. Most metals' empty p shells aren't projected on, so their neighbours' counts and shares take in part of that weight.", "The remaining notes are on the crystal's structure and ground state.", "r²SCAN puts the magnetic metals Cr, Fe and Co too low in energy beside many of their compounds, so one that has been made can seem unstable, most of all where that element is among its competing phases.", "r²SCAN can give a metal moments that are too large, or that the real one lacks, and can choose the wrong order."], "values": {"filled_shells": {"Mn 3d": {"electrons_per_atom": 5.8, "centre_eV": -2.59, "lower_mark_eV": -4.4, "upper_mark_eV": -1.0}, "Fe 3d": {"electrons_per_atom": 6.9, "centre_eV": -2.42, "lower_mark_eV": -4.2, "upper_mark_eV": -0.7}, "Zn 3d": {"electrons_per_atom": 10.0, "centre_eV": -7.53, "lower_mark_eV": -8.0, "upper_mark_eV": -7.0}}, "states_at_the_fermi_level_per_eV_per_atom": 0.5, "mean_states_per_eV_per_atom_in_ranges_from_the_fermi_level": {"−1.5 to 0 eV": 0.66, "−0.3 to 0 eV": 0.51, "0 to 0.3 eV": 0.52, "0 to 1.5 eV": 0.44}, "shares_at_the_fermi_level_percent": {"Fe 3d": 47, "Mn 3d": 24, "Zn 3d": 1, "the rest": 29}, "states_at_the_fermi_level_per_eV_per_atom_of_its_element": {"Mn 3d": 0.47, "Fe 3d": 0.93, "Zn 3d": 0.013}}, "structure": {"cell": {"a": 3.733, "c": 7.519}, "sites": [["Mn", "2a", 0, 0, 0], ["Fe", "2b", 0, 0, 0.5], ["Zn", "4d", 0, 0.5, 0.25]], "relaxed_in": "r²SCAN", "starting_structure": "a calculated one from the Alexandria database"}, "ground_state": {"method": "r²SCAN", "program": "our DFT code", "energy_above_hull_meV_per_atom": 24, "magnetic_order": "ferromagnetic"}, "notes_on_the_results": {"notes": ["Within 1.5 eV of the Fermi level the density of states, per eV and atom and averaged over about 0.1 eV, is highest (0.93) at −1.00 eV. Within 1.5 eV of the Fermi level it is lowest (0.32) at +0.95 eV."]}, "run_times": {"this_property": ["Our DFT code, r²SCAN single point with density of states (4 atoms, 11×11×11 k-mesh, 20×20×20 k-mesh for the density of states, spin-polarised): 22 s on 16 vCPUs (AMD EPYC)."]}}